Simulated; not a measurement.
{"material": "amorphous SiO₂/largely crystalline HfO₂ with an oxide layer of 75% Y and 25% Ga", "family": "dipole layers between amorphous silica and largely crystalline hafnia", "design": {"dopant": "Ga", "codopant": "Y", "share": 75}, "added_cations_1e14_per_cm2": {"Ga": 1.81, "Y": 5.44}, "method": "Learned potentials made this structure. NEP89 quenched the two films, and PET-MAD relaxed them, and then, with every mass set to 25 u, melted the middle of the stack at 5000 K, held it at 3200 K for 4.5 ps, cooled it to 1400 K in 9 ps and then to 100 K, and relaxed it. r²SCAN at 500 eV (PAW, Γ point, dipole correction) then relaxed it for up to 12 steps, towards 0.12 eV/Å. Atoms tagged 0 stayed where the potentials put them, and those tagged 2 moved as one body. The undoped stacks' and crystalline oxides' values were calculated beforehand in the DFT code, with the same PAW files. A threshold shift is the vacuum step of a blank, which is the same stack with a layer of HfO₂, less this stack's.", "check_against_measurements": "This method missed its check: for six elements, differences between mean shifts were 0.32 V off, where 0.25 was allowed and predicting no change gives 0.44. That supports a large change's direction, and not its size. The other quantities are unchecked. No measured shift was compared for Ga. Measured with Y alone, in other stacks: −0.14 V for 0.1 nm of its oxide, and −0.22 V for 0.7 nm (Zheng et al., IEEE Transactions on Electron Devices, 2022).", "limits": "There is no silicon channel, gate metal or fixed charge, and the layer was put at the interface by hand. The potentials have no explicit long-range electrostatics. PET-MAD's energies favour large dipoles more than r²SCAN's do, so it probably exaggerates differences between layers. The slab's free faces can set its gap. The melt's height is fixed by an assumed volume for each oxide, which the added thickness mostly repeats.", "note": "This is one small glass. Its step scatters from glass to glass by 0.6 to 1.2 V, depending on the layer, so only the mean of many is a prediction. A state's shares are as the DFT code divides it among the atoms, and another division would give other shares.", "zero_of_the_shifts": "The blank only adds HfO₂ to HfO₂, which should shift nothing, yet its vacuum step lies 0.26 ± 0.05 V from that of the stack with no layer, for an unknown cause. So the zero of these shifts is unsure by about that much, and those from the blank were mostly more negative than the measured ones. This layer's mean shift is negative from the blank and positive from the stack with no layer, so the calculation doesn't show which way it moves a threshold.", "threshold_shift_of_all_cells_V": {"mean": -0.229, "standard_error": 0.067, "cells": 128, "mean_from_the_stack_with_no_layer": 0.036}, "r2SCAN": {"vacuum_step_hafnia_less_silica_eV": -0.813, "slab_gap_eV": 4.247, "highest_filled_state_shares": {"O": 0.95, "Si": 0.03, "Hf": 0.0, "Y": 0.02, "Ga": 0.0}, "lowest_empty_state_shares": {"O": 0.41, "Si": 0.0, "Hf": 0.59, "Y": 0.0, "Ga": 0.0}, "threshold_shift_V": 0.039, "largest_force_left_eV_per_angstrom": 0.754, "dopants": {"Ga": {"effective_coordination_number": 3.72, "oxygen_bond_angstrom": 1.815, "share_of_its_oxygens_on_Si": 0.38, "share_of_its_oxygens_on_Hf": 0.5}, "Y": {"effective_coordination_number": 5.49, "oxygen_bond_angstrom": 2.259, "share_of_its_oxygens_on_Si": 0.38, "share_of_its_oxygens_on_Hf": 0.62}}, "Si_O_Si_bridges": 42, "oxygens_on_one_Si": 12, "O_O_bonds": 0}, "structure_from_the_learned_potentials": {"cell_angstrom": [10.5, 10.5, 29.0], "elements": "O O O O O O Si O O O O Si O Si O O O O O O Si Si O O O Si O O Si Si O O Si O O O Si Si O O O Si O Si O Si O O O O O Si Si Si O O Si Si O Si O Si O Si O O O Si O O O Si O O O Hf O O O Hf Hf Hf O O O Hf Hf O O O O O O O O O O O Hf O O Hf O Hf O Hf O O Hf Hf O O Hf O O Hf Hf Hf O O O O O Hf Hf Hf O O O O O O Hf O O O Hf Hf O O Hf Hf O O Y Y O O Ga O Y O O O O Y Ga O Y O O O Y O", "tags": "10001101011011010100010001101011110100110100101110011000110110110010001012112222121121221212222111111221211221212112211222212111121221121112221211111111111111111111", "positions_angstrom": [[9.328, 1.7, 18.043], [0.661, 9.747, 8.101], [6.392, 0.08, 5.836], [7.056, 6.276, 7.726], [9.075, 0.323, 11.537], [6.998, 4.324, 9.903], [3.548, 4.322, 8.348], [1.06, 0.424, 13.266], [1.014, 5.761, 5.478], [2.161, 8.508, 9.769], [6.468, 10.397, 12.936], [2.032, 4.522, 5.777], [9.366, 4.37, 11.603], [6.752, 9.418, 9.88], [0.21, 8.219, 5.983], [7.482, 2.522, 11.693], [8.786, 9.761, 6.826], [3.462, 5.28, 9.699], [6.623, 9.384, 8.251], [3.448, 2.837, 8.995], [7.683, 5.137, 8.657], [5.476, 9.163, 12.565], [4.848, 4.446, 7.379], [6.923, 8.059, 5.901], [3.56, 4.6, 5.125], [10.299, 5.696, 9.265], [4.057, 9.844, 13.05], [0.083, 6.417, 7.89], [1.707, 9.98, 9.325], [8.781, 2.547, 7.851], [8.195, 8.741, 10.306], [5.394, 2.657, 14.702], [1.407, 7.699, 10.921], [2.598, 6.983, 11.762], [0.452, 0.403, 5.723], [1.756, 4.52, 11.679], [10.4, 6.648, 6.28], [6.131, 1.59, 6.404], [0.28, 4.153, 9.517], [8.117, 3.476, 16.363], [1.228, 3.154, 5.328], [0.365, 3.88, 11.146], [7.602, 1.926, 6.963], [0.953, 1.858, 6.289], [0.583, 6.461, 10.392], [5.069, 4.354, 5.772], [8.748, 5.977, 9.542], [5.623, 8.839, 10.912], [6.787, 0.524, 10.194], [2.431, 1.623, 6.899], [10.278, 2.245, 7.343], [1.554, 1.24, 11.926], [8.078, 1.341, 10.705], [3.51, 1.493, 8.091], [5.62, 2.829, 5.452], [5.017, 1.381, 7.557], [9.16, 9.111, 11.561], [7.757, 4.164, 11.402], [8.871, 6.285, 5.793], [3.057, 5.438, 11.322], [1.244, 0.378, 10.566], [7.275, 6.494, 6.135], [7.076, 5.046, 12.508], [9.226, 2.294, 16.462], [2.263, 4.556, 7.389], [8.531, 4.134, 7.719], [8.752, 2.013, 9.393], [10.399, 9.663, 6.656], [6.222, 5.468, 5.38], [3.064, 0.186, 8.9], [8.536, 0.995, 15.733], [7.186, 9.444, 6.715], [7.792, 8.465, 16.042], [3.982, 10.241, 23.862], [0.439, 9.234, 20.036], [9.049, 8.129, 19.751], [9.218, 2.594, 21.861], [7.478, 7.801, 23.817], [7.484, 10.244, 23.865], [5.729, 3.842, 23.445], [5.753, 2.662, 19.634], [7.481, 1.184, 22.34], [0.493, 1.522, 20.218], [5.314, 9.546, 16.979], [3.98, 2.548, 23.812], [0.523, 0.199, 18.661], [3.984, 6.428, 22.339], [9.231, 0.064, 22.051], [3.281, 5.023, 16.252], [3.979, 4.991, 23.87], [9.533, 9.487, 17.904], [2.224, 2.588, 21.86], [0.484, 4.988, 23.875], [9.226, 7.842, 21.859], [5.733, 0.065, 22.048], [2.102, 9.545, 18.143], [0.41, 2.391, 11.717], [5.678, 7.755, 13.395], [2.331, 2.77, 19.807], [7.51, 6.798, 20.276], [7.313, 9.099, 19.268], [5.734, 9.093, 23.437], [5.727, 2.592, 21.857], [3.964, 5.303, 18.408], [7.479, 4.993, 23.874], [8.922, 2.798, 19.799], [3.235, 0.82, 16.046], [0.474, 2.546, 23.815], [9.228, 3.843, 23.449], [5.773, 7.786, 19.671], [5.733, 5.312, 22.055], [3.86, 1.391, 20.087], [7.481, 6.431, 22.345], [3.968, 6.644, 20.179], [2.366, 6.792, 18.156], [2.235, 9.09, 23.437], [0.485, 6.425, 22.342], [9.67, 8.067, 16.438], [4.067, 3.938, 19.938], [2.24, 7.837, 21.853], [7.474, 2.55, 23.817], [3.988, 7.799, 23.81], [9.232, 5.316, 22.062], [2.343, 8.163, 19.716], [3.981, 1.179, 22.337], [0.511, 5.674, 18.465], [0.648, 6.692, 20.168], [7.437, 1.402, 20.258], [5.695, 1.289, 18.144], [0.49, 7.796, 23.809], [8.76, 8.771, 13.056], [2.233, 5.31, 22.052], [9.232, 9.095, 23.442], [0.52, 6.411, 16.325], [9.376, 6.904, 18.19], [0.482, 10.237, 23.868], [6.19, 3.88, 15.938], [3.966, 0.158, 17.989], [10.347, 4.118, 19.413], [2.229, 0.062, 22.049], [0.48, 1.178, 22.342], [2.23, 3.842, 23.445], [0.286, 9.284, 15.334], [5.734, 7.841, 21.853], [2.351, 2.88, 16.356], [5.628, 7.718, 15.83], [3.325, 7.912, 15.419], [0.225, 2.633, 15.972], [2.352, 6.599, 16.142], [7.337, 3.856, 19.469], [7.331, 10.382, 17.454], [5.951, 5.615, 15.011], [4.284, 5.073, 12.29], [0.225, 8.651, 11.491], [5.409, 6.746, 17.941], [9.479, 0.03, 14.003], [5.645, 5.901, 13.167], [2.113, 4.199, 18.314], [2.489, 9.817, 14.659], [4.186, 9.152, 19.516], [3.038, 1.782, 12.178], [5.198, 3.819, 17.664], [5.064, 1.577, 12.876], [2.104, 1.595, 18.169]]}, "structure_after_r2SCAN": {"cell_angstrom": [10.5, 10.5, 29.0], "elements": "O O O O O O Si O O O O Si O Si O O O O O O Si Si O O O Si O O Si Si O O Si O O O Si Si O O O Si O Si O Si O O O O O Si Si Si O O Si Si O Si O Si O Si O O O Si O O O Si O O O Hf O O O Hf Hf Hf O O O Hf Hf O O O O O O O O O O O Hf O O Hf O Hf O Hf O O Hf Hf O O Hf O O Hf Hf Hf O O O O O Hf Hf Hf O O O O O O Hf O O O Hf Hf O O Hf Hf O O Y Y O O Ga O Y O O O O Y Ga O Y O O O Y O", "tags": "10001101011011010100010001101011110100110100101110011000110110110010001012112222121121221212222111111221211221212112211222212111121221121112221211111111111111111111", "positions_angstrom": [[8.679, 1.971, 17.174], [0.661, 9.747, 8.101], [6.392, 0.08, 5.836], [7.056, 6.276, 7.726], [8.963, 0.302, 11.429], [6.997, 4.313, 9.884], [3.548, 4.322, 8.348], [0.943, 0.377, 13.003], [1.014, 5.761, 5.478], [2.075, 8.632, 9.962], [6.08, 10.469, 12.707], [2.032, 4.522, 5.777], [9.318, 4.508, 11.642], [6.584, 9.482, 9.879], [0.21, 8.219, 5.983], [7.629, 2.557, 11.704], [8.786, 9.761, 6.826], [3.334, 5.31, 9.65], [6.623, 9.384, 8.251], [3.448, 2.837, 8.995], [7.683, 5.137, 8.657], [5.076, 9.251, 12.301], [4.848, 4.446, 7.379], [6.923, 8.059, 5.901], [3.56, 4.6, 5.125], [10.275, 5.7, 9.252], [3.69, 9.802, 13.014], [0.083, 6.417, 7.89], [1.678, 10.032, 9.309], [8.781, 2.547, 7.851], [7.859, 8.682, 10.591], [5.306, 3.054, 14.546], [1.286, 7.724, 11.009], [2.477, 6.948, 11.793], [0.452, 0.403, 5.723], [1.641, 4.509, 11.722], [10.4, 6.648, 6.28], [6.131, 1.59, 6.404], [0.216, 4.15, 9.541], [7.929, 4.108, 15.818], [1.228, 3.154, 5.328], [0.246, 3.91, 11.17], [7.602, 1.926, 6.963], [0.953, 1.858, 6.289], [0.574, 6.483, 10.344], [5.069, 4.354, 5.772], [8.731, 6.004, 9.529], [5.234, 9.044, 10.644], [6.758, 0.584, 10.07], [2.431, 1.623, 6.899], [10.278, 2.245, 7.343], [1.405, 1.282, 11.76], [8.001, 1.39, 10.63], [3.51, 1.493, 8.091], [5.62, 2.829, 5.452], [5.017, 1.381, 7.557], [8.982, 9.134, 11.694], [7.725, 4.198, 11.403], [8.871, 6.285, 5.793], [2.923, 5.427, 11.268], [1.042, 0.53, 10.375], [7.275, 6.494, 6.135], [7.016, 5.141, 12.423], [8.592, 2.655, 15.673], [2.263, 4.556, 7.389], [8.531, 4.134, 7.719], [8.778, 2.031, 9.376], [10.399, 9.663, 6.656], [6.222, 5.468, 5.38], [3.064, 0.186, 8.9], [7.731, 1.485, 14.958], [7.186, 9.444, 6.715], [6.836, 8.834, 15.341], [3.039, 10.541, 22.895], [-0.347, 9.456, 18.921], [8.145, 8.389, 18.73], [8.275, 2.894, 20.893], [6.535, 8.101, 22.849], [6.541, 10.544, 22.898], [4.786, 4.142, 22.477], [4.784, 3.019, 18.749], [6.538, 1.484, 21.372], [-0.381, 1.678, 19.21], [4.347, 9.78, 16.26], [3.036, 2.848, 22.844], [-0.291, 0.352, 17.479], [3.041, 6.728, 21.372], [8.288, 0.364, 21.084], [2.429, 5.287, 15.333], [3.035, 5.291, 22.903], [8.476, 9.752, 17.124], [1.281, 2.888, 20.892], [-0.459, 5.288, 22.907], [8.283, 8.142, 20.892], [4.79, 0.365, 21.08], [1.44, 9.806, 17.047], [0.202, 2.415, 11.77], [5.364, 7.774, 12.934], [1.18, 3.115, 18.822], [6.591, 7.067, 19.301], [6.36, 9.428, 18.439], [4.79, 9.393, 22.47], [4.784, 2.892, 20.889], [2.946, 5.599, 17.597], [6.536, 5.293, 22.907], [8.056, 3.034, 18.832], [2.956, 1.395, 15.176], [-0.469, 2.846, 22.848], [8.285, 4.143, 22.482], [4.873, 8.129, 18.788], [4.79, 5.612, 21.088], [3.006, 1.71, 19.177], [6.538, 6.731, 21.377], [2.983, 6.959, 19.257], [1.324, 7.037, 17.253], [1.292, 9.39, 22.47], [-0.458, 6.725, 21.375], [8.763, 8.492, 15.372], [2.95, 4.254, 19.12], [1.297, 8.137, 20.885], [6.53, 2.85, 22.85], [3.045, 8.099, 22.843], [8.289, 5.616, 21.095], [1.473, 8.46, 18.75], [3.038, 1.479, 21.37], [-0.503, 5.942, 17.532], [-0.416, 6.948, 19.209], [6.543, 1.762, 19.327], [4.913, 1.618, 17.308], [-0.454, 8.096, 22.842], [8.717, 9.045, 13.284], [1.29, 5.61, 21.085], [8.289, 9.395, 22.475], [-0.404, 6.848, 15.255], [8.44, 7.175, 17.146], [-0.461, 10.537, 22.901], [5.861, 4.276, 15.834], [3.172, 0.592, 17.364], [9.641, 4.308, 18.681], [1.286, 0.362, 21.081], [-0.463, 1.478, 21.374], [1.287, 4.142, 22.478], [-0.414, 10.146, 15.308], [4.791, 8.141, 20.885], [1.743, 3.226, 15.408], [4.814, 7.921, 15.194], [2.612, 7.956, 14.7], [-0.43, 2.664, 14.971], [1.404, 6.751, 15.19], [6.496, 4.05, 18.106], [6.444, 10.661, 16.578], [5.531, 5.849, 14.752], [4.177, 4.991, 12.13], [-0.0, 8.561, 11.574], [4.503, 6.934, 17.186], [9.34, 0.882, 13.604], [5.486, 5.918, 12.909], [1.117, 4.482, 17.276], [1.959, 9.941, 14.679], [3.261, 9.494, 18.776], [2.832, 1.897, 11.99], [4.117, 4.061, 16.979], [4.458, 1.456, 13.366], [1.333, 1.857, 17.193]]}, "run_times": ["melt and quench of 2 cells with the learned potential PET-MAD, 64 runs (164 atoms): 2,831 to 5,038 s each on 4 vCPUs (AMD EPYC, Intel Xeon).", "r²SCAN relaxation, 128 runs (164 atoms): 103 to 878 s each on 16 vCPUs (AMD EPYC, Intel Xeon).", "HSE06 single point, 4 runs (164 atoms): 434 to 702 s each on 16 vCPUs (AMD EPYC, Intel Xeon)."]}